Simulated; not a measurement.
{"formula": "La2O2Te", "space_group": "P6_3/mmc", "property": "electric field gradients and quadrupole couplings", "method": {"name": "r²SCAN", "program": "dft", "known_error": "In our tests on 74 crystals, 83 quadrupole couplings of various elements lay typically 10% from the measured ones, and within 25% four times in five, though small ones can be far off."}, "notes": ["The gradients are for atoms at rest. Vzz is the tensor's principal value of largest size. A coupling is the size of eQVzz/h, for the isotope's tabulated quadrupole moment Q (Stone, IAEA, INDC(NDS)-0833, 2021).", "Spin–orbit coupling is left out, which can move the gradients at and beside Te. In our tests it moved some heavy elements' by next to nothing, and Bi's in Bi₂Se₃ by over half.", "The remaining notes are on the crystal's structure and ground state.", "The gap in r²SCAN is typically 20 to 30% too narrow, by our tests.", "With spin–orbit coupling a gap in r²SCAN is usually too narrow, so it needn't be nearer the real one than the gap without."], "structure": {"cell": {"a": 4.151, "c": 15.225}, "sites": [["La", "4f", "1/3", "2/3", 0.0985], ["O", "4f", "1/3", "2/3", 0.5585], ["Te", "2b", 0, 0, 0.25]], "relaxed_in": "r²SCAN", "starting_structure": "a guess, made by putting other elements into another crystal's structure, and relaxing or resizing it with learned potentials"}, "values": {"sites": {"La": {"Vzz_1e21_V_per_m2": -4.41, "asymmetry": 0.0, "Vzz_axis": "along c (towards a neighbouring O)", "isotope": "139La", "quadrupole_coupling_size_MHz": 22.0, "highest_NQR_line_MHz": 4.7}, "O": {"Vzz_1e21_V_per_m2": -1.64, "asymmetry": 0.0, "isotope": "17O", "quadrupole_coupling_size_MHz": 1.01, "highest_NQR_line_MHz": 0.304}, "Te": {"Vzz_1e21_V_per_m2": 11.5, "asymmetry": 0.0}}}, "ground_state": {"method": "r²SCAN", "program": "dft", "energy_above_hull_meV_per_atom": 115, "magnetic_order": "none"}, "notes_on_the_results": {"notes": ["The remaining notes are on the crystal's structure and ground state.", "The crystal lies 115 meV per atom above another structure of this formula, a measured one (COD 1522145) in space group I4/mmm."]}, "run_times": {"this_property": ["r²SCAN single point with electric field gradients (10 atoms, 243 k-points): 10 s on 4 vCPUs (AMD EPYC)."]}}